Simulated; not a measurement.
{"formula": "Mg14AlSn", "space_group": "Amm2", "property": "Bader charges", "method": {"name": "r²SCAN, with Bader's analysis of the density", "program": "our DFT code", "known_error": "In our tests on over 100 crystals, our DFT code's and VASP's mean charges of an element differed by 0.01 e in the median, and by about 0.3 e at most, in perchlorates, where our DFT code's match a calculation with all the electrons."}, "notes": ["A Bader charge is not an oxidation state: in a salt it's usually smaller, and in an alloy it also counts how the atoms share the space.", "Our own script averages the atoms' charges, and gives any maximum of the density on a bond between two like atoms of a non-metal or metalloid to those atoms.", "Electrons between the atoms, as in an electride, count as an atom's unless the density has a maximum there.", "The values leave out spin–orbit coupling."], "caution": "Some of these results are doubtful; see the notes after them.", "structure": {"cell": {"a": 10.233, "b": 6.362, "c": 10.89}, "sites": [["Mg", "2a", 0, 0, 0], ["Mg", "2a", 0, 0, 0.4995], ["Mg", "4c", 0.249, 0, 0.6692], ["Mg", "4c", 0.2531, 0, 0.1675], ["Mg", "4d", 0, 0.2492, 0.2513], ["Mg", "4e", 0.5, 0.2497, 0.7501], ["Mg", "8f", 0.2558, 0.2462, 0.919], ["Al", "2b", 0.5, 0, 0.0038], ["Sn", "2b", 0.5, 0, 0.5024]], "relaxed_in": "r²SCAN", "starting_structure": "a calculated one from the Alexandria database"}, "values": {"mean_charges_e": {"Mg": null, "Al": -2.89, "Sn": -2.65}, "mean_basin_volumes_Å3": {"Mg": 15.2, "Al": 49.0, "Sn": 48.7}, "electrons_outside_the_atoms_per_formula_unit": null}, "ground_state": {"method": "r²SCAN", "program": "our DFT code", "energy_above_hull_meV_per_atom": 49, "magnetic_order": "none"}, "notes_on_the_results": {"notes": ["The density has maxima away from the nuclei, whose 4.49 electrons per formula unit belong to no atom.", "Some are so faint that a small change of the density could remove them. Mg has +0.72 e with them and about +0.40 without, so its charge is not settled.", "The basins leave out 13% of the cell, where the density is under 0.001 electrons per bohr³ or belongs to no atom.", "The remaining notes are on the crystal's structure and ground state.", "Another structure of this formula, one from the Materials Project in space group P-6m2, lies 11 meV per atom below the crystal."]}, "run_times": {"this_property": ["Our DFT code, r²SCAN single point with Bader charges (16 atoms, 648 k-points): 48 s on 16 vCPUs (AMD EPYC)."]}}